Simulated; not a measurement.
{"formula": "NaEuAsS4", "space_group": "Ama2", "property": "effective masses", "method": {"name": "r²SCAN without spin–orbit coupling or phonons, as the bare bands' conductivity masses, averaged over each edge's carriers at 300 K", "program": "The DFT code and BoltzTraP2 26.3.1", "known_error": "We have no test on magnets or on bands as narrow as its holes', whose masses depend strongly on the functional, and whose real carriers often hop as small polarons."}, "notes": ["A carrier's mass is the harmonic mean over directions.", "The distance to the next band is the least at one k-point, among the states within 0.1 eV of the edge.", "Spin–orbit coupling on its heavy atoms can change the masses markedly.", "The moments are held in their order, which a real crystal may have lost at 300 K. Another order, even of nearly the same energy, can halve or double a heavy mass.", "Values are capped at 50 mₑ. A heavier mass is only rough, and the interpolation's noise can make it far too light.", "r²SCAN puts europium's filled 4f states too high, so the holes here may be theirs where a real crystal's aren't.", "The remaining notes are on the crystal's structure and ground state.", "r²SCAN can make the volume of a compound of divalent Eu 5% too small.", "r²SCAN puts europium's filled 4f states too high, so the real gap may be much wider than r²SCAN's.", "r²SCAN can choose the wrong magnetic order, or give one to a crystal that really has none."], "caution": "Some of these results are doubtful; see the notes after them.", "values": {"electron_mass_mₑ": 1.2, "electron_masses_by_direction_mₑ": {"along a": 0.89, "along b": 1.4, "along c": 1.6}, "electron_density_of_states_mass_mₑ": 1.4, "effective_density_of_conduction_states_at_300_K_per_cm3": 4.1e+19, "distance_to_the_next_conduction_band_of_its_spin_eV": 0.3, "hole_mass_mₑ": "over 50", "hole_masses_by_direction_mₑ": {"along a": 27, "along c": "over 50", "along b": "over 50"}, "hole_density_of_states_mass_mₑ": 20, "effective_density_of_valence_states_at_300_K_per_cm3": 2.3e+21, "distance_to_the_next_valence_band_of_its_spin_eV": 0.0}, "structure": {"cell": {"a": 9.979, "b": 9.964, "c": 6.784}, "sites": [["Na", "4b", 0.25, 0.1871, 0], ["Eu", "4a", 0, 0, 0.449], ["As", "4b", 0.25, 0.2836, 0.4741], ["S", "4b", 0.25, 0.0892, 0.6277], ["S", "4b", 0.25, 0.4353, 0.7102], ["S", "8c", 0.0688, 0.2847, 0.2927]], "relaxed_in": "r²SCAN", "starting_structure": "a measured one from the Crystallography Open Database"}, "ground_state": {"method": "r²SCAN", "program": "dft", "energy_above_hull_meV_per_atom": 14, "magnetic_order": "antiferromagnetic"}, "notes_on_the_results": {"notes": ["Holes: 27.4 mₑ along a, 55 along c and 1700 along b, with a harmonic mean of 54. Their density-of-states mass, with all bands and valleys, is 20.4 mₑ. At the edge's own wavevector, the next band of its spin lies 0.08 eV lower. Among the states within 0.1 eV of the edge, that vertical distance falls to zero.", "The gap of these bands, 0.20 eV, is well under HSE06's, 1.38, so their edges may be other states than the real ones, or have other shapes.", "The magnetic cell is twice as large as the crystal's primitive cell. That folds the bands, so the next band can be the same one, brought from another wavevector."]}, "run_times": {"this_property": ["r²SCAN single point with band energies, 6 runs (28 atoms, 128 k-points, spin-polarised): from 49 s (bands at 1 k-point) to 5.8 min (bands at 320 k-points) on 16 vCPUs (AMD EPYC), summing to 19 min.", "BoltzTraP2, band interpolation and Boltzmann transport (28 atoms, 32 bands, 267 irreducible k-points): 6 s on 4 vCPUs (AMD EPYC).", "Together these used 5.2 vCPU-hours."]}}